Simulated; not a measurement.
{"material": "amorphous SiO₂/largely crystalline HfO₂ with an oxide layer of 75% Ta and 25% Y", "family": "dipole layers between amorphous silica and largely crystalline hafnia", "design": {"dopant": "Ta", "codopant": "Y", "share": 25}, "added_cations_1e14_per_cm2": {"Ta": 5.44, "Y": 1.81}, "method": "Learned potentials made this structure. NEP89 quenched the two films, and PET-MAD relaxed them, and then, with every mass set to 25 u, melted the middle of the stack at 5000 K, held it at 3200 K for 4.5 ps, cooled it to 1400 K in 9 ps and then to 100 K, and relaxed it. r²SCAN at 500 eV (PAW, Γ point, dipole correction) then relaxed it for up to 12 steps, towards 0.12 eV/Å. Atoms tagged 0 stayed where the potentials put them, and those tagged 2 moved as one body. The undoped stacks' and crystalline oxides' values were calculated beforehand in the DFT code, with the same PAW files. A threshold shift is the vacuum step of a blank, which is the same stack with a layer of HfO₂, less this stack's.", "check_against_measurements": "This method missed its check: for six elements, differences between mean shifts were 0.32 V off, where 0.25 was allowed and predicting no change gives 0.44. That supports a large change's direction, and not its size. The other quantities are unchecked. Measured with Y alone, in other stacks: −0.14 V for 0.1 nm of its oxide, and −0.22 V for 0.7 nm (Zheng et al., IEEE Transactions on Electron Devices, 2022).", "limits": "There is no silicon channel, gate metal or fixed charge, and the layer was put at the interface by hand. The potentials have no explicit long-range electrostatics. PET-MAD's energies favour large dipoles more than r²SCAN's do, so it probably exaggerates differences between layers. The slab's free faces can set its gap. The melt's height is fixed by an assumed volume for each oxide, which the added thickness mostly repeats.", "note": "This is one small glass. Its step scatters from glass to glass by 0.6 to 1.2 V, depending on the layer, so only the mean of many is a prediction. A state's shares are as the DFT code divides it among the atoms, and another division would give other shares.", "zero_of_the_shifts": "The blank only adds HfO₂ to HfO₂, which should shift nothing, yet its vacuum step lies 0.26 ± 0.05 V from that of the stack with no layer, for an unknown cause. So the zero of these shifts is unsure by about that much, and those from the blank were mostly more negative than the measured ones. This layer's mean shift is negative from the blank and positive from the stack with no layer, so the calculation doesn't show which way it moves a threshold.", "threshold_shift_of_all_cells_V": {"mean": -0.207, "standard_error": 0.069, "cells": 126, "mean_from_the_stack_with_no_layer": 0.056}, "r2SCAN": {"vacuum_step_hafnia_less_silica_eV": -2.138, "slab_gap_eV": 3.201, "highest_filled_state_shares": {"O": 0.96, "Si": 0.03, "Hf": 0.0, "Ta": 0.0, "Y": 0.01}, "lowest_empty_state_shares": {"O": 0.37, "Si": 0.0, "Hf": 0.1, "Ta": 0.52, "Y": 0.0}, "threshold_shift_V": 0.594, "largest_force_left_eV_per_angstrom": 0.389, "dopants": {"Ta": {"effective_coordination_number": 5.01, "oxygen_bond_angstrom": 1.939, "share_of_its_oxygens_on_Si": 0.25, "share_of_its_oxygens_on_Hf": 0.61}, "Y": {"effective_coordination_number": 4.64, "oxygen_bond_angstrom": 2.204, "share_of_its_oxygens_on_Si": 0.4, "share_of_its_oxygens_on_Hf": 0.5}}, "Si_O_Si_bridges": 42, "oxygens_on_one_Si": 12, "O_O_bonds": 0}, "structure_from_the_learned_potentials": {"cell_angstrom": [10.5, 10.5, 30.0], "elements": "O Si Si Si O O O Si O O O O O O O Si O O Si Si O O Si O O Si O O Si O Si O Si O Si O O O Si O O O O O Si Si O O O Si O O O O Si O O Si O O O O O Si O Si O Si Si Si O O O O O Hf O Hf O O Hf Hf Hf Hf Hf O O O Hf O O O O Hf O Hf O O O O O O O O O O O O O Hf O Hf Hf O Hf Hf O O O O Hf Hf O O O Hf O O Hf O Hf Hf Hf O O O Hf O O O O Hf O O O O O Ta Y O Ta O Y Ta O O O O O O O O O Ta O O Ta Ta O O", "tags": "11101010011010101100010010001110100001111110111101101010100001010011101011112111111121212122222122121222122212212221111121112221112222112212212111111111111111111111111111", "positions_angstrom": [[2.463, 9.592, 11.757], [5.556, 9.556, 10.138], [2.973, 8.336, 10.888], [6.634, 8.382, 7.668], [4.773, 1.485, 14.345], [3.826, 2.789, 8.983], [8.398, 10.002, 12.484], [9.465, 2.589, 8.436], [0.504, 2.255, 7.972], [8.518, 7.333, 13.088], [1.713, 7.629, 10.178], [0.215, 10.23, 7.93], [5.959, 8.804, 11.556], [9.564, 5.928, 6.249], [5.348, 0.679, 10.094], [0.152, 10.073, 6.294], [1.539, 5.622, 12.801], [5.534, 3.324, 10.888], [8.408, 1.641, 5.999], [4.251, 2.934, 7.444], [5.741, 6.997, 7.67], [4.1, 8.842, 9.815], [5.97, 5.375, 7.591], [7.142, 5.053, 6.527], [7.77, 4.45, 11.353], [5.689, 0.572, 6.261], [8.088, 7.968, 7.125], [10.138, 7.206, 8.559], [0.309, 2.034, 10.952], [1.07, 3.409, 11.276], [6.368, 4.671, 10.615], [8.391, 1.663, 7.634], [3.622, 2.172, 13.352], [6.766, 9.087, 9.11], [2.854, 0.858, 6.307], [1.548, 0.157, 5.635], [4.211, 0.313, 5.591], [1.274, 1.008, 10.138], [0.126, 7.201, 10.092], [5.936, 10.088, 15.959], [5.797, 6.098, 11.116], [0.869, 9.981, 15.386], [3.044, 5.7, 18.95], [4.683, 4.481, 7.144], [9.273, 8.605, 12.407], [5.465, 7.346, 12.091], [7.422, 4.591, 14.005], [9.467, 2.306, 10.036], [3.076, 2.492, 6.382], [4.91, 0.847, 15.856], [10.459, 5.721, 10.714], [6.43, 4.784, 9.027], [9.653, 8.245, 10.868], [9.149, 4.119, 8.04], [8.212, 3.859, 12.794], [2.651, 0.53, 7.917], [3.785, 7.349, 11.981], [9.586, 7.378, 7.026], [9.504, 0.503, 5.601], [8.792, 3.213, 5.6], [6.974, 1.133, 5.411], [3.739, 1.833, 11.732], [6.045, 9.573, 6.756], [4.57, 2.128, 10.373], [5.433, 1.809, 7.298], [8.686, 4.574, 6.546], [10.37, 1.184, 12.253], [8.932, 0.94, 13.012], [0.492, 4.8, 11.952], [1.196, 0.878, 8.551], [9.322, 0.892, 14.564], [10.424, 8.464, 6.128], [9.868, 7.956, 19.041], [3.044, 2.508, 19.109], [1.21, 5.265, 20.603], [6.285, 8.327, 16.75], [10.038, 1.397, 22.774], [3.129, 4.2, 20.46], [9.676, 0.613, 19.799], [8.264, 5.587, 20.929], [4.912, 1.444, 19.263], [10.009, 4.15, 20.534], [10.236, 9.36, 20.489], [6.261, 9.366, 20.436], [6.538, 5.176, 24.163], [1.347, 7.965, 20.841], [4.789, 9.128, 24.527], [4.761, 5.263, 20.766], [4.79, 7.76, 23.057], [6.851, 5.609, 18.819], [3.034, 3.925, 22.577], [6.538, 6.643, 22.768], [10.041, 3.925, 22.58], [10.038, 5.174, 24.166], [3.036, 1.396, 22.772], [8.265, 1.914, 18.856], [4.785, 3.878, 24.527], [1.291, 9.124, 24.529], [4.684, 0.155, 20.978], [10.037, 6.644, 22.772], [4.827, 2.773, 20.924], [1.29, 3.878, 24.539], [1.287, 1.067, 24.589], [8.288, 1.071, 24.588], [1.122, 0.55, 17.581], [8.284, 6.322, 24.586], [6.545, 3.923, 22.58], [4.789, 1.069, 24.581], [4.804, 8.012, 20.884], [4.788, 2.51, 23.056], [6.545, 9.173, 22.574], [1.199, 1.574, 19.293], [1.287, 7.759, 23.054], [1.287, 6.321, 24.586], [8.289, 7.761, 23.055], [1.048, 6.65, 19.141], [6.857, 0.563, 19.468], [10.252, 3.01, 18.806], [1.579, 10.428, 20.37], [6.469, 6.217, 16.135], [10.038, 10.421, 24.16], [3.257, 9.214, 20.316], [1.159, 2.791, 20.981], [2.153, 8.115, 18.218], [3.04, 6.645, 22.772], [6.54, 10.424, 24.159], [10.04, 9.174, 22.573], [4.406, 9.906, 18.786], [6.429, 4.331, 20.534], [8.198, 8.283, 20.892], [1.287, 2.512, 23.063], [8.29, 2.514, 23.061], [3.037, 10.421, 24.158], [8.293, 3.879, 24.538], [8.319, 2.9, 20.782], [4.102, 4.906, 16.252], [3.037, 5.173, 24.164], [6.542, 1.395, 22.769], [9.21, 5.608, 15.716], [4.79, 6.321, 24.589], [8.291, 9.128, 24.53], [2.473, 9.164, 16.395], [3.037, 9.173, 22.572], [3.472, 0.294, 16.343], [2.245, 1.308, 13.699], [7.991, 2.233, 12.779], [2.989, 9.016, 14.359], [7.676, 6.511, 14.65], [6.168, 4.123, 16.946], [9.779, 4.246, 12.9], [9.961, 4.451, 16.939], [3.601, 3.742, 13.606], [3.3, 5.82, 13.865], [3.158, 6.229, 17.071], [9.63, 5.518, 18.818], [0.182, 8.905, 13.136], [0.199, 2.909, 16.08], [2.231, 6.945, 15.61], [7.897, 8.15, 15.577], [6.352, 3.032, 18.956], [8.881, 0.826, 17.243], [8.287, 3.54, 17.326], [5.334, 1.955, 16.991], [8.192, 6.802, 19.443], [1.123, 5.434, 17.376], [6.964, 8.25, 18.691], [1.73, 9.982, 13.463], [10.343, 1.012, 16.163], [5.813, 6.945, 13.617], [4.333, 7.764, 16.845]]}, "structure_after_r2SCAN": {"cell_angstrom": [10.5, 10.5, 30.0], "elements": "O Si Si Si O O O Si O O O O O O O Si O O Si Si O O Si O O Si O O Si O Si O Si O Si O O O Si O O O O O Si Si O O O Si O O O O Si O O Si O O O O O Si O Si O Si Si Si O O O O O Hf O Hf O O Hf Hf Hf Hf Hf O O O Hf O O O O Hf O Hf O O O O O O O O O O O O O Hf O Hf Hf O Hf Hf O O O O Hf Hf O O O Hf O O Hf O Hf Hf Hf O O O Hf O O O O Hf O O O O O Ta Y O Ta O Y Ta O O O O O O O O O Ta O O Ta Ta O O", "tags": "11101010011010101100010010001110100001111110111101101010100001010011101011112111111121212122222122121222122212212221111121112221112222112212212111111111111111111111111111", "positions_angstrom": [[2.424, 9.617, 11.924], [5.545, 9.59, 10.122], [2.903, 8.442, 10.934], [6.634, 8.382, 7.668], [4.785, 1.53, 14.156], [3.826, 2.789, 8.983], [8.312, 10.12, 12.402], [9.465, 2.589, 8.436], [0.504, 2.255, 7.972], [8.412, 7.496, 13.102], [1.653, 7.749, 10.198], [0.215, 10.23, 7.93], [5.931, 8.818, 11.528], [9.564, 5.928, 6.249], [5.394, 0.716, 10.079], [0.152, 10.073, 6.294], [1.528, 5.63, 12.72], [5.557, 3.33, 10.893], [8.408, 1.641, 5.999], [4.251, 2.934, 7.444], [5.741, 6.997, 7.67], [4.033, 8.958, 9.859], [5.97, 5.375, 7.591], [7.142, 5.053, 6.527], [7.74, 4.61, 11.343], [5.689, 0.572, 6.261], [8.088, 7.968, 7.125], [10.138, 7.206, 8.559], [0.268, 2.047, 10.947], [1.014, 3.437, 11.234], [6.33, 4.709, 10.606], [8.391, 1.663, 7.634], [3.586, 2.226, 13.237], [6.766, 9.087, 9.11], [2.854, 0.858, 6.307], [1.548, 0.157, 5.635], [4.211, 0.313, 5.591], [1.222, 0.992, 10.149], [0.086, 7.262, 10.099], [5.453, 10.248, 16.091], [5.666, 6.106, 11.078], [0.698, 10.319, 15.449], [2.619, 6.025, 18.949], [4.683, 4.481, 7.144], [9.216, 8.737, 12.402], [5.371, 7.378, 12.02], [7.35, 4.753, 13.974], [9.431, 2.307, 10.03], [3.076, 2.492, 6.382], [4.717, 1.17, 15.751], [10.41, 5.778, 10.701], [6.43, 4.784, 9.027], [9.622, 8.309, 10.89], [9.149, 4.119, 8.04], [8.157, 3.999, 12.781], [2.651, 0.53, 7.917], [3.71, 7.409, 11.971], [9.586, 7.378, 7.026], [9.504, 0.503, 5.601], [8.792, 3.213, 5.6], [6.974, 1.133, 5.411], [3.683, 1.872, 11.637], [6.045, 9.573, 6.756], [4.592, 2.15, 10.34], [5.433, 1.809, 7.298], [8.686, 4.574, 6.546], [10.285, 1.287, 12.291], [8.8, 1.068, 12.949], [0.445, 4.829, 11.909], [1.196, 0.878, 8.551], [9.046, 1.026, 14.541], [10.424, 8.464, 6.128], [9.47, 8.25, 19.02], [2.645, 2.916, 19.063], [0.794, 5.6, 20.608], [5.973, 8.468, 16.69], [9.634, 1.744, 22.737], [2.732, 4.579, 20.417], [9.242, 0.916, 19.789], [7.87, 5.912, 20.923], [4.474, 1.795, 19.195], [9.627, 4.437, 20.491], [9.825, 9.677, 20.455], [5.923, 9.645, 20.42], [6.134, 5.523, 24.126], [0.949, 8.29, 20.823], [4.385, 9.475, 24.49], [4.394, 5.585, 20.748], [4.385, 8.107, 23.02], [6.506, 5.888, 18.768], [2.629, 4.273, 22.54], [6.133, 6.991, 22.731], [9.637, 4.272, 22.543], [9.633, 5.522, 24.129], [2.632, 1.744, 22.735], [7.857, 2.152, 18.788], [4.381, 4.226, 24.49], [0.886, 9.472, 24.492], [4.295, 0.406, 20.717], [9.633, 6.992, 22.736], [4.421, 3.078, 20.888], [0.886, 4.225, 24.502], [0.883, 1.414, 24.552], [7.883, 1.418, 24.551], [0.804, 0.817, 17.614], [7.88, 6.67, 24.549], [6.141, 4.27, 22.543], [4.385, 1.416, 24.544], [4.4, 8.38, 20.777], [4.384, 2.857, 23.019], [6.141, 9.52, 22.537], [0.886, 1.888, 19.296], [0.883, 8.107, 23.017], [0.882, 6.668, 24.55], [7.884, 8.109, 23.018], [0.681, 6.95, 19.109], [6.392, 0.806, 19.318], [9.945, 3.294, 18.776], [1.13, 10.765, 20.45], [6.146, 6.449, 16.033], [9.634, 10.769, 24.123], [2.74, 9.497, 20.208], [0.765, 3.111, 20.963], [1.771, 8.476, 18.294], [2.635, 6.992, 22.735], [6.136, 10.772, 24.122], [9.636, 9.521, 22.536], [3.33, 10.553, 18.565], [6.045, 4.637, 20.479], [7.817, 8.591, 20.874], [0.883, 2.859, 23.026], [7.886, 2.861, 23.024], [2.633, 10.768, 24.122], [7.889, 4.226, 24.501], [7.917, 3.214, 20.716], [3.841, 5.116, 16.386], [2.632, 5.521, 24.127], [6.137, 1.743, 22.732], [8.911, 5.838, 15.766], [4.385, 6.669, 24.552], [7.887, 9.475, 24.493], [2.346, 9.906, 16.722], [2.633, 9.52, 22.535], [3.157, 1.078, 16.169], [2.184, 1.42, 13.586], [7.887, 2.379, 12.713], [2.848, 9.3, 14.717], [7.477, 6.713, 14.592], [5.905, 4.387, 16.884], [9.736, 4.32, 12.893], [9.671, 4.67, 16.962], [3.614, 3.78, 13.56], [3.241, 5.832, 13.82], [2.806, 6.492, 16.976], [9.262, 5.791, 18.807], [0.071, 9.044, 13.223], [-0.114, 3.145, 16.046], [2.042, 6.846, 15.371], [7.608, 8.372, 15.538], [5.935, 3.332, 18.925], [8.572, 1.067, 17.225], [7.983, 3.782, 17.357], [5.3, 2.247, 16.826], [7.827, 7.086, 19.422], [0.762, 5.759, 17.357], [6.565, 8.521, 18.673], [1.65, 10.096, 13.602], [10.027, 1.255, 16.124], [5.709, 7.015, 13.555], [3.956, 8.051, 16.962]]}, "run_times": ["melt and quench of 2 cells with the learned potential PET-MAD, 64 runs (170 atoms): 2,291 to 6,774 s each on 4 vCPUs (AMD EPYC, Intel Xeon).", "r²SCAN relaxation, 128 runs (170 atoms): 118 to 1,296 s each on 16 vCPUs (AMD EPYC, Intel Xeon).", "HSE06 single point, 4 runs (170 atoms): 442 to 1,157 s each on 16 vCPUs (AMD EPYC)."]}